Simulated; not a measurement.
{"material": "amorphous SiO₂/largely crystalline HfO₂ with an oxide layer of 75% B and 25% Sm", "family": "dipole layers between amorphous silica and largely crystalline hafnia", "design": {"dopant": "Sm", "codopant": "B", "share": 75}, "added_cations_1e14_per_cm2": {"B": 5.44, "Sm": 1.81}, "method": "Learned potentials made this structure. NEP89 quenched the two films, and PET-MAD relaxed them, and then, with every mass set to 25 u, melted the middle of the stack at 5000 K, held it at 3200 K for 4.5 ps, cooled it to 1400 K in 9 ps and then to 100 K, and relaxed it. r²SCAN in our DFT code at 500 eV (PAW, Γ point, dipole correction) then relaxed it for up to 12 steps, towards 0.12 eV/Å. Atoms tagged 0 stayed where the potentials put them, and those tagged 2 moved as one body. The undoped stacks' and crystalline oxides' values were calculated beforehand in our DFT code, with the same PAW files. A threshold shift is the vacuum step of a blank, which is the same stack with a layer of HfO₂, less this stack's. The learned potential is poor for open 4f shells, so it melted Y in place of Sm, and only the DFT relaxation tells the two apart. There Sm is trivalent, with its 4f electrons held in the core, so their levels are left out of the gap.", "check_against_measurements": "This method missed its check: for six elements, differences between mean shifts were 0.32 V off, where 0.25 was allowed and predicting no change gives 0.44. That supports a large change's direction, and not its size. The other quantities are unchecked. No measured shift was compared for B. No measured shift was compared for Sm.", "limits": "There is no silicon channel, gate metal or fixed charge, and the layer was put at the interface by hand. The potentials have no explicit long-range electrostatics. PET-MAD's energies favour large dipoles more than r²SCAN's do, so it probably exaggerates differences between layers. The slab's free faces can set its gap. The melt's height is fixed by an assumed volume for each oxide, which the added thickness mostly repeats.", "note": "This is one small glass. Its step scatters from glass to glass by 0.6 to 1.2 V, depending on the layer, so only the mean of many is a prediction. A state's shares are as our DFT code divides it among the atoms, and another division would give other shares.", "caution": "Some of these results are doubtful; see the notes after them.", "zero_of_the_shifts": "The blank only adds HfO₂ to HfO₂, which should shift nothing, yet its vacuum step lies 0.26 ± 0.05 V from that of the stack with no layer, for an unknown cause. So the zero of these shifts is unsure by about that much, and those from the blank were mostly more negative than the measured ones. This layer's mean shift is negative from the blank and positive from the stack with no layer, so the calculation doesn't show which way it moves a threshold.", "threshold_shift_of_all_cells_V": {"mean": -0.208, "standard_error": 0.078, "cells": 127, "mean_from_the_stack_with_no_layer": 0.052}, "r2SCAN": {"vacuum_step_hafnia_less_silica_eV": -0.836, "slab_gap_eV": 4.064, "highest_filled_state_shares": {"O": 0.94, "Si": 0.01, "Hf": 0.01, "B": 0.03, "Sm": 0.01}, "lowest_empty_state_shares": {"O": 0.46, "Si": 0.01, "Hf": 0.49, "B": 0.03, "Sm": 0.01}, "threshold_shift_V": -0.454, "largest_force_left_eV_per_angstrom": 1.416, "dopants": {"B": {"effective_coordination_number": 3.05, "oxygen_bond_angstrom": 1.388, "share_of_its_oxygens_on_Si": 0.41, "share_of_its_oxygens_on_Hf": 0.35}, "Sm": {"effective_coordination_number": 5.19, "oxygen_bond_angstrom": 2.288, "share_of_its_oxygens_on_Si": 0.0, "share_of_its_oxygens_on_Hf": 0.6}}, "Si_O_Si_bridges": 44, "oxygens_on_one_Si": 8, "O_O_bonds": 0}, "structure_from_the_learned_potentials": {"cell_angstrom": [10.5, 10.5, 29.0], "elements": "O O O Si O Si Si Si Si O O O Si O O Si O O Si O Si O O Si O Si O Si O Si O O O O O Si O O Si O Si O O O O O O Si O O O O O O O Si O Si Si Si Si O Si O O O O O Si O O O O Hf O Hf Hf O O O O O O O O O Hf Hf O O O Hf O Hf O O O O Hf O Hf O O O Hf O Hf Hf O O O O Hf Hf Hf O Hf Hf O Hf O O O Hf Hf Hf O O O Hf O Hf O O O O O O O O Hf O O O O B B O B O O B O Sm O O O Sm B O O O B O", "tags": "10100111100101111100001100001000111111010101001000010001111010110101010022122122122221112121112222212211211121221221111211112212122111212111122211111111111111111111", "positions_angstrom": [[2.885, 5.331, 10.284], [8.64, 5.703, 7.668], [2.263, 9.817, 9.262], [5.654, 4.928, 6.859], [6.681, 10.021, 8.968], [6.172, 1.003, 9.236], [0.51, 4.278, 11.912], [2.525, 6.395, 11.489], [1.634, 4.828, 9.349], [6.353, 4.644, 8.305], [8.553, 8.902, 7.55], [1.022, 2.835, 12.376], [1.719, 0.686, 8.649], [8.999, 10.212, 14.199], [7.562, 6.141, 11.892], [8.967, 1.257, 13.618], [4.848, 0.929, 10.148], [0.966, 0.185, 12.358], [2.967, 1.622, 6.08], [2.766, 3.223, 5.769], [8.082, 9.222, 9.048], [2.188, 3.916, 8.138], [8.048, 7.916, 10.009], [1.575, 1.496, 11.642], [8.873, 7.211, 5.521], [7.969, 4.474, 8.515], [9.904, 9.843, 5.509], [2.728, 4.519, 6.723], [9.492, 4.476, 12.405], [0.227, 0.651, 6.05], [0.451, 7.987, 6.891], [4.494, 1.259, 5.587], [6.954, 3.663, 12.313], [8.95, 10.324, 9.991], [8.262, 4.412, 10.076], [2.804, 8.344, 9.482], [1.343, 1.518, 10.011], [6.255, 8.291, 11.872], [8.563, 2.838, 6.127], [3.152, 1.622, 11.945], [8.208, 5.837, 6.098], [7.386, 1.632, 10.153], [2.876, 1.287, 7.674], [5.617, 1.378, 12.64], [8.455, 3.114, 7.741], [5.592, 3.574, 5.993], [1.444, 5.56, 12.398], [9.53, 8.482, 6.337], [0.432, 0.506, 7.666], [6.58, 5.996, 6.05], [1.726, 0.815, 5.388], [1.907, 7.68, 10.686], [4.114, 5.325, 6.984], [0.811, 6.047, 8.677], [7.326, 1.817, 5.712], [7.746, 7.712, 11.62], [4.203, 9.728, 12.177], [4.47, 0.772, 11.705], [4.693, 8.287, 11.584], [1.43, 6.865, 7.425], [6.362, 2.605, 13.374], [1.761, 5.754, 6.274], [8.052, 4.644, 11.667], [0.534, 4.167, 10.297], [8.563, 4.352, 5.442], [3.844, 7.024, 12.246], [5.712, 1.647, 7.826], [4.344, 8.284, 9.996], [5.797, 2.002, 6.255], [8.832, 8.358, 12.588], [2.737, 7.598, 8.055], [9.898, 2.016, 5.746], [8.135, 3.022, 21.799], [9.609, 10.021, 23.183], [0.445, 8.784, 13.674], [9.611, 3.021, 23.183], [1.772, 8.271, 22.08], [6.784, 8.477, 19.932], [0.405, 4.769, 23.551], [2.885, 6.521, 21.796], [3.203, 6.461, 18.676], [5.606, 6.523, 21.602], [8.464, 1.272, 23.612], [3.212, 4.771, 23.61], [8.133, 6.524, 21.799], [2.381, 10.013, 14.197], [5.813, 2.974, 19.43], [2.753, 8.404, 18.08], [0.404, 8.272, 23.554], [3.422, 10.126, 17.107], [5.605, 10.021, 21.602], [5.637, 10.179, 19.45], [1.617, 1.336, 19.99], [0.383, 6.647, 19.39], [0.358, 3.02, 21.595], [5.653, 1.271, 23.558], [2.887, 3.021, 21.795], [8.464, 8.273, 23.612], [4.359, 3.02, 23.185], [6.79, 1.272, 20.046], [7.022, 1.272, 22.087], [3.211, 1.272, 23.609], [1.534, 2.649, 17.729], [9.44, 8.022, 19.882], [7.024, 4.772, 22.085], [9.278, 6.262, 17.991], [4.871, 6.029, 19.679], [10.281, 9.884, 19.492], [0.356, 10.02, 21.596], [6.62, 4.781, 19.974], [0.356, 6.522, 21.597], [8.465, 4.774, 23.611], [7.932, 7.694, 18.512], [7.02, 8.273, 22.089], [1.774, 4.77, 22.08], [1.075, 7.192, 17.464], [9.986, 3.486, 15.979], [10.049, 6.508, 16.123], [6.287, 9.565, 14.661], [4.356, 10.021, 23.186], [1.059, 4.738, 19.661], [5.065, 1.531, 15.888], [8.802, 9.311, 17.766], [7.767, 9.523, 15.798], [1.773, 1.272, 22.079], [9.609, 6.522, 23.183], [1.538, 8.228, 19.93], [5.653, 4.771, 23.556], [3.9, 3.605, 16.261], [4.356, 6.52, 23.186], [5.608, 3.02, 21.601], [0.146, 2.764, 19.375], [5.911, 6.59, 18.091], [4.374, 1.334, 19.167], [3.211, 8.271, 23.608], [0.902, 4.917, 16.042], [0.404, 1.272, 23.551], [9.523, 1.148, 19.617], [1.24, 10.004, 18.15], [6.916, 7.851, 16.608], [2.604, 1.057, 18.255], [2.884, 10.022, 21.796], [8.133, 10.022, 21.799], [5.652, 8.271, 23.561], [4.177, 4.204, 19.255], [1.305, 9.835, 13.43], [4.744, 2.908, 15.529], [8.906, 5.016, 15.525], [5.967, 1.405, 16.966], [7.566, 1.898, 14.201], [4.451, 7.824, 16.542], [8.43, 0.886, 10.704], [6.353, 0.118, 17.344], [2.582, 4.65, 17.557], [9.148, 8.032, 15.035], [6.38, 2.54, 17.562], [8.892, 1.251, 11.973], [4.254, 9.829, 15.151], [9.545, 8.772, 13.754], [9.485, 3.238, 17.837], [4.173, 8.842, 19.396], [5.342, 3.358, 14.381], [5.646, 7.41, 16.99], [10.024, 2.086, 14.516]]}, "structure_after_r2SCAN": {"cell_angstrom": [10.5, 10.5, 29.0], "elements": "O O O Si O Si Si Si Si O O O Si O O Si O O Si O Si O O Si O Si O Si O Si O O O O O Si O O Si O Si O O O O O O Si O O O O O O O Si O Si Si Si Si O Si O O O O O Si O O O O Hf O Hf Hf O O O O O O O O O Hf Hf O O O Hf O Hf O O O O Hf O Hf O O O Hf O Hf Hf O O O O Hf Hf Hf O Hf Hf O Hf O O O Hf Hf Hf O O O Hf O Hf O O O O O O O O Hf O O O O B B O B O O B O Sm O O O Sm B O O O B O", "tags": "10100111100101111100001100001000111111010101001000010001111010110101010022122122122221112121112222212211211121221221111211112212122111212111122211111111111111111111", "positions_angstrom": [[2.868, 5.324, 10.292], [8.64, 5.703, 7.668], [2.234, 9.809, 9.266], [5.654, 4.928, 6.859], [6.681, 10.021, 8.968], [6.151, 0.992, 9.217], [0.529, 4.252, 11.92], [2.502, 6.386, 11.489], [1.622, 4.82, 9.348], [6.353, 4.644, 8.305], [8.553, 8.902, 7.55], [1.138, 2.849, 12.358], [1.719, 0.686, 8.649], [8.781, 10.126, 14.042], [7.705, 6.132, 11.915], [8.934, 1.138, 13.472], [4.841, 0.868, 10.139], [0.891, 0.184, 12.19], [2.967, 1.622, 6.08], [2.766, 3.223, 5.769], [8.082, 9.222, 9.048], [2.188, 3.916, 8.138], [8.0, 7.86, 9.904], [1.632, 1.498, 11.616], [8.873, 7.211, 5.521], [7.969, 4.474, 8.515], [9.904, 9.843, 5.509], [2.728, 4.519, 6.723], [9.495, 4.338, 12.426], [0.227, 0.651, 6.05], [0.451, 7.987, 6.891], [4.494, 1.259, 5.587], [6.904, 3.695, 12.261], [8.953, 10.323, 9.94], [8.277, 4.408, 10.072], [2.786, 8.342, 9.478], [1.421, 1.571, 9.986], [6.254, 8.186, 11.806], [8.563, 2.838, 6.127], [3.203, 1.554, 11.985], [8.208, 5.837, 6.098], [7.387, 1.659, 10.056], [2.876, 1.287, 7.674], [5.767, 1.323, 12.524], [8.455, 3.114, 7.741], [5.592, 3.574, 5.993], [1.41, 5.574, 12.4], [9.53, 8.482, 6.337], [0.432, 0.506, 7.666], [6.58, 5.996, 6.05], [1.726, 0.815, 5.388], [1.898, 7.676, 10.686], [4.114, 5.325, 6.984], [0.811, 6.047, 8.677], [7.326, 1.817, 5.712], [7.757, 7.674, 11.509], [4.213, 9.676, 12.186], [4.522, 0.719, 11.709], [4.694, 8.245, 11.555], [1.43, 6.865, 7.425], [6.339, 2.608, 13.298], [1.761, 5.754, 6.274], [8.08, 4.613, 11.661], [0.515, 4.178, 10.303], [8.563, 4.352, 5.442], [3.822, 7.018, 12.248], [5.712, 1.647, 7.826], [4.328, 8.277, 9.979], [5.797, 2.002, 6.255], [8.885, 8.457, 12.301], [2.737, 7.598, 8.055], [9.898, 2.016, 5.746], [7.343, 2.604, 21.366], [8.817, 9.603, 22.751], [0.341, 8.874, 13.654], [8.819, 2.603, 22.751], [0.98, 7.853, 21.648], [6.032, 8.07, 19.482], [-0.387, 4.351, 23.119], [2.093, 6.103, 21.363], [2.701, 6.094, 18.077], [4.814, 6.105, 21.17], [7.672, 0.854, 23.18], [2.42, 4.353, 23.178], [7.341, 6.106, 21.367], [2.169, 10.268, 14.155], [5.088, 2.584, 19.046], [2.064, 7.99, 17.822], [-0.388, 7.854, 23.122], [3.046, 9.619, 17.008], [4.812, 9.603, 21.17], [4.776, 9.771, 18.985], [0.818, 0.789, 19.539], [-0.38, 6.242, 19.011], [-0.434, 2.602, 21.163], [4.861, 0.853, 23.126], [2.095, 2.603, 21.363], [7.672, 7.855, 23.18], [3.566, 2.602, 22.753], [5.992, 0.799, 19.62], [6.23, 0.854, 21.655], [2.419, 0.854, 23.176], [0.963, 2.304, 17.434], [8.757, 7.721, 19.497], [6.231, 4.354, 21.653], [8.589, 5.929, 17.634], [4.325, 5.706, 19.144], [9.632, 9.601, 19.053], [-0.436, 9.602, 21.164], [5.956, 4.372, 19.551], [-0.436, 6.104, 21.164], [7.673, 4.356, 23.179], [7.3, 7.428, 18.129], [6.228, 7.855, 21.656], [0.982, 4.352, 21.648], [0.455, 6.691, 17.108], [9.003, 3.252, 15.436], [9.377, 6.192, 15.76], [6.083, 9.653, 14.308], [3.564, 9.603, 22.754], [0.361, 4.367, 19.309], [4.58, 1.234, 15.487], [8.224, 9.071, 17.424], [7.468, 9.231, 15.462], [0.981, 0.854, 21.647], [8.817, 6.104, 22.751], [0.826, 7.816, 19.502], [4.861, 4.353, 23.124], [3.334, 3.274, 15.71], [3.564, 6.102, 22.754], [4.816, 2.602, 21.169], [-0.521, 2.417, 18.912], [5.482, 6.209, 17.569], [3.604, 0.99, 18.81], [2.419, 7.853, 23.176], [0.05, 4.57, 15.509], [-0.388, 0.854, 23.119], [8.797, 0.832, 19.107], [0.576, 9.579, 17.632], [6.536, 7.515, 16.077], [1.892, 0.641, 17.838], [2.092, 9.604, 21.364], [7.341, 9.604, 21.367], [4.86, 7.853, 23.129], [3.554, 3.885, 18.751], [1.157, 9.948, 13.362], [4.338, 2.625, 15.169], [8.032, 4.915, 15.084], [5.408, 1.034, 16.601], [7.66, 2.061, 14.166], [4.103, 7.296, 15.867], [8.404, 0.894, 10.606], [5.683, -0.277, 16.981], [1.9, 4.317, 16.972], [8.906, 7.872, 14.664], [5.807, 2.152, 17.232], [8.819, 1.256, 11.871], [3.995, 9.429, 14.939], [9.445, 8.756, 13.572], [8.868, 2.957, 17.358], [3.47, 8.233, 19.206], [5.227, 3.21, 14.27], [5.265, 6.962, 16.406], [10.071, 1.866, 14.304]]}, "notes_on_the_results": {"known_limit": "Where our DFT code holds a lanthanide's 4f shell in the core, it uses pslibrary's PAW files with an added f projector. That projector was set by agreement with VASP, so a repeat in VASP isn't wholly independent. "}, "run_times": ["melt and quench of 2 cells with the learned potential PET-MAD, 64 runs (164 atoms): 2,184 to 7,458 s each on 4 vCPUs (AMD EPYC, Intel Xeon).", "r²SCAN relaxation in our DFT code, 128 runs (164 atoms): 127 to 865 s each on 16 vCPUs (AMD EPYC, Intel Xeon).", "HSE06 single point in our DFT code, 4 runs (164 atoms): 640 to 742 s each on 16 vCPUs (AMD EPYC, Intel Xeon)."]}